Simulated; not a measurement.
{"formula": "ScHfRhPt", "space_group": "F-43m", "property": "plasma frequency and Fermi velocity", "method": {"name": "r²SCAN", "program": "The DFT code and BoltzTraP2 26.3.1", "known_error": "In our tests on 28 metals, its plasma frequencies missed the measured ones by 13% in the median and were mostly too high, most of all in the magnets Fe and FeSn, at 1.7 and 2.6 times the measured."}, "notes": ["BoltzTraP2 interpolated the bands from 104 irreducible k-points. The sums over the Fermi surface are at 300 K, without spin–orbit coupling. The plasma frequency is Drude's, unscreened. All electrons are taken to have one mean free path λ, which isn't calculated. Correlations that make electrons heavier are left out."], "values": {"plasma_frequency_eV": 6.58, "rms_fermi_velocity_1e5_m_per_s": 6.58, "resistivity_times_mean_free_path_1e-16_ohm_m2": 7.69}, "structure": {"cell": {"a": 6.538}, "sites": [["Sc", "4a", 0, 0, 0], ["Hf", "4b", 0.5, 0.5, 0.5], ["Rh", "4c", 0.25, 0.25, 0.25], ["Pt", "4d", 0.75, 0.75, 0.75]], "relaxed_in": "r²SCAN", "starting_structure": "a calculated one from the Alexandria database"}, "ground_state": {"method": "r²SCAN", "program": "dft", "energy_above_hull_meV_per_atom": 89, "magnetic_order": "none"}, "notes_on_the_results": {"notes": ["On their own k-mesh, these sums have 0.67 states per eV and atom at the Fermi level."]}, "run_times": {"this_property": ["r²SCAN single point with band energies, 3 runs (4 atoms, 9×9×9 k-mesh): from 7 s (bands at 104 k-points) to 36 s (bands at 320 k-points) on 4 vCPUs, summing to 53 s.", "BoltzTraP2, band interpolation and Boltzmann transport, 2 runs (4 atoms, 5 bands): 10 s (45 irreducible k-points) and 11 s (104 irreducible k-points) on 4 vCPUs (Intel Xeon).", "Together these used 4.9 vCPU-minutes."]}}